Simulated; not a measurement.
{"formula": "La2MgTcO6", "space_group": "C2/m", "property": "magnetic ordering temperature, exchange couplings and magnons", "method": {"name": "r²SCAN fit to collinear orders' energies, with a classical Monte Carlo", "program": "The DFT code and UppASD 6.0.2", "known_error": "On insulators in our tests, it came within a quarter of the measured ordering temperature for 8 of 17, and was mostly too high."}, "notes": ["These values belong to the calculated collinear order, which may well not be the real one, and another order would have others.", "The couplings are from the energies of collinear orders, with the relaxed crystal held. 18 runs were made, in cells of up to 40 atoms. The k-meshes have 16 to 36 points.", "The Curie–Weiss temperature is much rougher than an ordering temperature, and can have the wrong sign where couplings compete.", "A coupling's neighbours are the number of such pairs that an atom of its first site has, on average.", "With the same couplings, quantum spins S would have mean-field and Curie–Weiss temperatures (S + 1)/S times as large as these classical ones.", "The remaining notes are on the crystal's structure and ground state.", "r²SCAN can choose the wrong magnetic order, or give one to a crystal that really has none."], "caution": "Some of these results are doubtful; see the notes after them.", "values": {"neel_temperature_K": null, "mean_field_temperature_K": 47, "curie_weiss_temperature_K": -85, "model_keeps_the_order": null, "magnon_bandwidth_meV": null, "mean_spins_with_what_they_induce_μB": {"Tc": 3.0}, "chief_couplings": [{"pair": "Tc–Tc", "distance_Å": 5.57, "neighbours": 2, "spins": "opposed", "J_meV": -4.24}, {"pair": "Tc–Tc", "distance_Å": 5.61, "neighbours": 4, "spins": "half opposed", "J_meV": -1.58}, {"pair": "Tc–Tc", "distance_Å": 5.61, "neighbours": 4, "spins": "half opposed", "J_meV": -0.84}, {"pair": "Tc–Tc", "distance_Å": 5.65, "neighbours": 2, "spins": "opposed", "J_meV": -1.9}]}, "structure": {"cell": {"a": 9.731, "b": 5.573, "c": 5.647, "beta": 125.47}, "sites": [["La", "4i", 0.2503, 0, 0.7611], ["Mg", "2a", 0, 0, 0], ["Tc", "2d", 0, 0.5, 0.5], ["O", "4i", 0.254, 0, 0.3442], ["O", "8j", 0.0506, 0.2518, 0.7979]], "relaxed_in": "r²SCAN", "starting_structure": "a calculated one from the Open Quantum Materials Database"}, "ground_state": {"method": "r²SCAN", "program": "dft", "energy_above_hull_meV_per_atom": 9, "magnetic_order": "antiferromagnetic"}, "notes_on_the_results": {"notes": ["They are fitted to E = −Σ J e·e over pairs of unit vectors, so a positive J favours parallel spins. There are 6 couplings, out to 7.9 Å, which take in those of longer bonds. Of the couplings, 2 are too small to tell from none, and taken as none. The fit misses the energies by 0.08 meV per spin, where those energies span 17 meV per spin.", "All of one atom's couplings add up to: Tc +12.3 meV. In such a sum each counts as positive where it favours this order. In the model, parallel spins lie 17 meV per spin above this order, with the structure held.", "Cooled in UppASD, the model ends in a spiral or canted state, 0.04 meV per spin below this order. That gain is 0.6% of the cooled state's energy. In that state the Tc–Tc pairs at 5.61 Å that are parallel in this order have a mean cosine of +0.34, and the Tc–Tc pairs at 5.61 Å that are opposed in this order have a mean cosine of −0.34. The gain is under twice what the fit misses its own energies by, so it doesn't show which state is really lower.", "In a classical Monte Carlo (UppASD) the cooled state orders at 20 K, against 47 K in mean field. Since that state isn't the collinear order that was calculated, only the mean-field figure, which is nearly the same for both, is given as a value. In one direction the order has next to no stiffness, so the Monte Carlo's figure depends much on the shape of the sample that was simulated, and isn't given as a value.", "The remaining notes are on the crystal's structure and ground state.", "The crystal lies 9 meV per atom above another structure of this formula, one from our own calculations in space group P2_1/c.", "Without a U, the gap in r²SCAN of a compound with moments on an open d shell can be several times too narrow."]}, "run_times": {"this_property": ["r²SCAN single point, 12 runs (spin-polarised): from 9 s (20 atoms, 36 k-points) to 23 s (40 atoms, 16 k-points) on 16 vCPUs (Intel Xeon), summing to 2.9 min.", "r²SCAN single point, 6 runs (20 atoms, spin-polarised): from 15 s (32 k-points) to 18 s (36 k-points) on 4 vCPUs (Intel Xeon), summing to 95 s.", "UppASD, classical Heisenberg Monte Carlo temperature scan with the model's ground state and spin waves (2 spins and 12 couplings per cell, supercells of some thousands of spins): 42 s on 16 vCPUs (AMD EPYC).", "Together these used 64 vCPU-minutes."]}}